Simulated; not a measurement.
{"formula": "Ga2O3", "space_group": "C2/m", "property": "an insulator's band gap by Slater's half-occupation idea, a semilocal stand-in for GW", "method": {"name": "the DFT-1/2 method, starting from the crystal as relaxed in r²SCAN", "program": "VASP 6.6.1; Quantum ESPRESSO 7.5 for the free atoms' tabulated potentials", "run_in": "PBEsol-1/2", "in_general": "Ferreira, Marques and Teles's method (2008) adds to PBEsol the change in an atom's potential on losing half an electron, cut off to give the widest gap. It is self-consistent, without spin–orbit coupling. Against Tran and Blaha's measured gaps (2017), ours average 0.3 eV too wide for 32 semiconductors (at worst 1.0), and too narrow for five wide-gap oxides (0.5), seven wide-gap halides (1.0), and copper(I) oxide and halides (0.9). Quantum ESPRESSO's atomic code gives that change in the potential, and VASP the levels. Our own scripts trim the change, add it to the PAW data, choose the shells and radii, and find the band edges.", "caveats": ["Its base functional and its rule for d shells were kept here partly because the alternatives overshot measured gaps further, and this crystal may have been among those compared."]}, "values": {"band_gap_in_PBEsol-1/2_in_eV": 4.6, "excess_of_the_least_direct_gap_over_the_band_gap_in_PBEsol-1/2_in_eV": 0.08}, "structure": {"cell": {"a": 12.257, "b": 3.039, "c": 5.808, "beta": 103.8}, "sites": [["Ga", "4i", 0.0905, 0, 0.2948], ["Ga", "4i", 0.3413, 0, 0.1855], ["O", "4i", 0.1642, 0, 0.6091], ["O", "4i", 0.1733, 0, 0.0635], ["O", "4i", 0.4963, 0, 0.7562]], "relaxed_in": "r²SCAN", "starting_structure": "a measured one from the Crystallography Open Database"}, "notes_on_the_results": {"notes": ["Band gap in PBEsol-1/2, by VASP, on the structure that r²SCAN gave: 4.60 eV, indirect, from a point near k = (0.98, 0.11, −0.5) to Γ. The least direct gap is 4.68 eV, at Γ. Here k is in the reciprocal axes of the conventional cell.", "In plain PBEsol, the valence top's projection on the atoms' orbitals is 95% O p. Half an electron was taken from O 2p.", "The radius was scanned on a coarser k-mesh, where plain PBEsol gives a gap of 2.27 eV. With O 2p's potential cut off at 1.24, 1.45 and 1.70 Å, the gap is 4.41, 4.59 and 4.15 eV, so 1.40 Å was taken, at the peak of a curve through those.", "With the correction, the projection is 95% O p at the valence top, and 64% Ga s and 34% O s at the conduction bottom.", "Band gap in r²SCAN itself, by our DFT code in the ground state: 3.02 eV, indirect, from a point near k = (1, 0.1, −0.5) to Γ."]}, "run_times": {"this_calculation": ["VASP, PBEsol-1/2 ground state and band-edge search, with the coarser runs that choose the correction (10 atoms, 96 k-points): 1.7 min on 16 vCPUs (AMD EPYC)."]}}